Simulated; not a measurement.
{"formula": "Rb2Ca2UO6", "space_group": "C2/m", "property": "relaxed structure and formation energy", "method": {"name": "r²SCAN", "program": "dft", "known_error": "On compounds of Pa to Cm in our tests, with or without rVV10, it missed over 50 measured formation enthalpies by 0.07 to 0.08 eV per atom and 147 volumes by 2.2% on average. Its competing phases and elements may have used any of our builds. Put on one zero, their energies agreed within 0.13 meV per atom in nine of ten, but about one magnetic run in fifty ended in another state."}, "notes": ["A learned potential took the relaxation's first steps, and DFT finished it. No distortion of lower symmetry was looked for, except any that an order of spins or orbitals brings, so the crystal may be unstable against one.", "The values with spin–orbit coupling rest on a further run, with no atom moved. All the others leave it out. With Pa to Cm we haven't tested the coupling's effect on the formation energy against measurement, and it can differ much between functionals and between programs.", "The hull is built from a list of measured and predicted phases of these elements, in the same method. Most of those were relaxed by a learned potential and then loosely by DFT, which in a few left the potential's cell as it was.", "In our tests the cohesive energies of Th to Cm missed by up to 1 eV per atom.", "A label such as O1 counts that element's sites, in the structure's order.", "The formation energy is relative to bcc Rb, fcc Ca, α-U and O₂ molecules.", "Our list of phases has no other structure of this formula, so none was compared.", "Uranium has no stable isotope, so this crystal is radioactive.", "Where empty 5f levels set the gap, that in r²SCAN can be far narrower than a hybrid functional's, and we haven't tested it against measurement.", "With spin–orbit coupling a gap in r²SCAN is usually too narrow, so it needn't be nearer the real one than the gap without."], "values": {"formation_energy_eV_per_atom": -2.945, "energy_above_hull_meV_per_atom": 34, "cohesive_energy_eV_per_atom": 5.51, "band_gap_eV": 2.57, "gap_is_direct": true, "least_direct_gap_eV": 2.57, "density_g_per_cm3": 4.79, "volume_Å3_per_atom": 18.44, "magnetic_order": "none", "formation_energy_with_spin_orbit_eV_per_atom": -2.969, "band_gap_with_spin_orbit_eV": 2.24, "least_direct_gap_with_spin_orbit_eV": 2.24, "dimensions_of_bonding": 3, "is_polar": false, "nearest_neighbours_Å": {"U–O": 2.09, "Ca–O": 2.35, "Rb–O": 2.9}, "neighbours": {"Rb": "6 O (2 at 2.90, 2 at 2.94 and 2 at 3.00 Å)", "Ca": "6 O (2 at 2.35, 2 at 2.37 and 2 at 2.41 Å) [CaO₆ octahedron, angles 73 to 103°]", "U": "6 O (2 at 2.09 and 4 at 2.10 Å) [UO₆ octahedron, angles 84 to 96°]", "O1": "1 U at 2.09 Å, 2 Ca at 2.37 Å and 2 Rb at 2.90 Å", "O2": "1 U at 2.10 Å, 2 Ca at 2.35 and 2.41 Å and 2 Rb at 2.94 and 3.00 Å"}, "shortest_distances_of_other_pairs_Å": {"Ca–Ca": 3.37, "Rb–Rb": 3.39, "Ca–U": 3.45, "Rb–Ca": 3.8, "Rb–U": 3.89}, "lowest_mixture_of_other_formulas": [{"formula": "Rb2UO4", "space_group": "I4/mmm", "share_of_atoms": 0.636, "formation_energy_eV_per_atom": -2.842, "structure_is_from": "the Materials Project"}, {"formula": "CaO", "space_group": "Fm-3m", "share_of_atoms": 0.364, "formation_energy_eV_per_atom": -3.219, "structure_is_from": "the Materials Project"}], "energy_above_that_mixture_meV_per_atom": 34}, "structure": {"cell": {"a": 6.042, "b": 10.266, "c": 6.891, "beta": 108.34}, "sites": [["Rb", "4g", 0, 0.175, 0], ["Ca", "4h", 0, 0.3358, 0.5], ["U", "2c", 0, 0, 0.5], ["O", "4i", 0.2334, 0, 0.3313], ["O", "8j", 0.2055, 0.1526, 0.6676]], "relaxed_in": "r²SCAN", "before_relaxation": {"source": "a calculated one from the Alexandria database", "space_group": "C2/m", "cell": {"a": 6.097, "b": 10.346, "c": 6.962, "beta": 108.32}, "sites": [["Rb", "4g", 0, 0.1742, 0], ["Ca", "4h", 0, 0.3357, 0.5], ["U", "2c", 0, 0, 0.5], ["O", "4i", 0.2326, 0, 0.3316], ["O", "8j", 0.2043, 0.1522, 0.6673]]}}, "notes_on_the_results": {"notes": ["Through its 6 O, Ca shares edges with 3 Ca and 3 U. Through its 6 O, U shares edges with 6 Ca. That count leaves out Rb.", "No moments survive from a start with parallel spins.", "The band gap is direct, at the zone-boundary point k = (0, 1, 0). The conduction bands are as low at the zone-boundary point k = (0.5, 0.5, −0.5), to within 0.01 eV. Here k is in the reciprocal axes of the conventional cell."]}, "run_times": {"relaxation_and_ground_state": ["The learned potential PET-OMat, first guess at the structure, which DFT may not use (11 atoms): 13 s on 4 vCPUs (AMD EPYC).", "r²SCAN single point, 3 runs (11 atoms): from 7 s (30 k-points) to 28 s (192 k-points) on 4 vCPUs (Intel Xeon), summing to 50 s.", "r²SCAN relaxation (11 atoms, 48 k-points, 6 steps): 38 s on 4 vCPUs (Intel Xeon).", "r²SCAN single point with band energies (11 atoms, 48 k-points, bands at 97 k-points): 16 s on 16 vCPUs (Intel Xeon).", "r²SCAN single point with band energies (11 atoms, 48 k-points, bands at 28 k-points): 23 s on 4 vCPUs (Intel Xeon).", "r²SCAN+SOC single point with band energies, 2 runs (11 atoms, 30 k-points): 15 s (bands at 10 k-points) and 28 s (with a search for the band edges over many further k-points) on 16 vCPUs (Intel Xeon).", "Together these used 24 vCPU-minutes."]}}